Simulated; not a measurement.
{"film": "amorphous In–Ga oxide (In:Ga = 1:5)", "defect": "one added H", "series": "Added H atoms in amorphous In–Ga oxide (In:Ga = 1:5), from site to site", "method": "Plane-wave PAW DFT in our DFT code, at the one k-point (¼, ¼, ¼) and at the film's own fixed lattice. r²SCAN found the structures, with the middle of a smooth cutoff at 330 eV in the searches and then at 540 eV. HSE06, DD-PBE0 and HISS are single points at those structures, at 510 eV. DD-PBE0 has 1/ε∞ = 0.298 of exact exchange, by the film's calculated ε∞, and HISS is a double range-separated hybrid. An even number of electrons was relaxed without spin, and then tested for a lower magnetic state in r²SCAN, but in the hybrids only at saddles with a narrow gap. \"HSE06, relaxed\" is no single point, but has each structure converged again in HSE06. At each charge DFT relaxed starting structures about the site, and for a full shell that stayed there a learned potential proposed more. The lowest form at the site was taken, which needn't be the lowest in the cell. Where hops were searched, it then settled, step by step, into any lower minimum that it reaches with its electrons kept, either over less than 0.2 eV or, if that minimum is no hop away, by a way no higher than its lowest hop. Values are for the settled form unless they say otherwise. H was searched throughout one sphere, of radius 3.5 Å about an O, so its forms lie at different places. At +1 it's a hydroxyl. At −1 it was searched as H⁻ on metal, and separately as a hydroxyl beside two electrons that metals trap within 4.2 Å of the H, and a level takes the lower of those in each method unless it says otherwise. That second search mostly began by drawing two metals together as the O between them made way. It had no learned potential, hops or settling, so how fast its form arises is unknown, and charge 0 wasn't started from it. A hop moves an O or H by over 1.5 Å to another site, or changes what an H is bonded to. It keeps any trapped electrons at every minimum and saddle on its way, and in r²SCAN has a barrier back of at least 0.15 eV. Its barrier is r²SCAN's highest saddle over the start, with no zero-point energy or correction for images. Where it has several, those within 0.1 eV of that one were tested too, and some lower ones, as where its prefactor is large. Its rate adds the waiting time over any of them that lengthens the wait by a quarter or more in some method. An untested one may still be the slowest. A rate is along that one way, and counts no time in any minimum but the start. A hop's end may fall further. A single hop may be undone, so these aren't the activation energies of diffusion. Climbing-image nudged elastic bands (NEBs) ran towards the likeliest neighbouring minima. A saddle was sought at each hump, and any that converged was relaxed down both sides, until saddles, or NEBs with no hump, joined the two ends, or a few rounds had run. The lowest hops found are given, with each sort of end in turn. Rates are from harmonic transition-state theory with quantum modes and no thermal expansion, times Skodje and Truhlar's tunnelling factor for a parabolic barrier. A prefactor is one saddle's rate divided by exp(−barrier/kT), so it includes the zero-point energy, which the barrier leaves out. Every method's rate has r²SCAN's prefactor, in which any other mode within 15 cm⁻¹ of zero counts as 15. The modes are the whole cell's, at the lower cutoff. Structures and charges are r²SCAN's. In, Ga and Zn count as bonded to O within 2.65, 2.35 and 2.5 Å, and to H within 2.45, 2.2 and 2.25. A bond to O is broken or made if it passes that by 0.15 Å on both sides. Coordinates are in Å from the O, the vacant site, the H or the middle of two H.", "film's_making": "The film is modelled by 8 cubic, periodic and stoichiometric cells of 180 atoms, with no surface and no hydrogen of their own. A learned potential cooled each from a melt, at 10 K/ps from 1,900 to 700 K, at no pressure. r²SCAN relaxed the cells to zero pressure, though a cube keeps a shear stress of about 1 GPa, and aged them: it put a vacancy (neutral, and +2) or a proton at each O, or a hydride beside each metal atom, relaxed, undid that and relaxed again, and kept any form that was over 0.04 eV lower with no O–O or metal–metal bond. A wider search can still find lower ones. A sputtered or ALD film isn't made so, and its structure may differ.", "known_errors": "At 34 sites r²SCAN's search was repeated with twice the effort and another seed. Of their 50 lowest barriers, 37 stayed within 0.05 eV. The rest moved by a median of 24%, and three several-fold, mostly as the defect began in another form. At the full cutoff and with opposite finite differences, 12 hops' r²SCAN prefactors moved by 0.08 of a decade (root mean square; 20%), but the harmonic approximation itself wasn't tested. Converged again in cells eight times as large, in r²SCAN at the lower cutoff, 61 barriers moved by 0.10 eV (root mean square; 12% of their mean), and most where the defect rearranges the film widely. Nine more had saddles whose filled level lay over r²SCAN's conduction edge or within 0.3 eV of it, and at least four of those ionised. Even with their electrons kept at the defect, the nine fell by 25% on average (17% in HSE06 at those structures), and two by over 75%. At the same structures, 31 r²SCAN barriers differed in VASP by 0.05 eV (root mean square; 6%). Against the RPA at the same structures, 36 barriers of defects with H were on average 12% lower in r²SCAN, and 7 to 8% in HSE06 and DD-PBE0, while HISS's scattered by 12%. For 24 of bare vacancies, the root mean square difference was 5% in HSE06 and DD-PBE0, 10% in r²SCAN and 14% in HISS. ", "lab_check": "We found no measurement of single hops in a film, or of H⁻'s, so only H⁺'s long-range diffusion was tested. For H⁺ in crystalline In₂O₃, HSE06's diffusivity at 450 °C was 6 times the measured one, within our bar of 30 times, but its activation energy was 44% (0.21 eV) too high, which misses our bar of 25%. In amorphous InGaZnO₄, HSE06's diffusivity (a geometric mean of eight cells) was off from four measured ones by a factor of 12 (from the logarithms' root mean square), within the bar of 30, being about 12 times too low at 100 °C and 19 times too high at 400. Its activation energy was 54% (0.44 eV) over the slope through those four, which misses the bar of 25%, and the other methods' were 46 to 68% over. The search was widened after the first comparison, in which HSE06 had a factor of 14 and 61%. The four are from one study, by way of a later paper's figure, of films rich in H whose ratio we took to be 1:1:1, and don't lie on one line: deuterium's slope up to 200 °C is 0.89 eV, and H's from 300 °C is 1.29. In crystalline ZnO, where we set no bar as measured slopes disagree, HSE06's diffusivity at 300 °C was about 85 times two measured ones, which traps may lower. Models of films' anneals and transistors' drift that were built on like calculations have missed their tests against measurements.", "cell": {"atoms": "In12 Ga60 O108", "side_Å": 12.96, "film's_density_g/cm³": 5.5}, "site": "cell 5, site 119, an O that was chosen at random, apart from its cell's others", "charges": [{"charge": "+1", "start": {"hydrogen_is": "a hydroxyl", "hydrogen": [{"nearest_O_Å": 0.991, "next_O_Å": 1.78, "between_those_O_Å": 2.73, "nearest_O's_metals": "Ga at 2.00 Å (5 O), In at 2.22 Å (6 O), In at 2.32 Å (5 O)", "Bader_charge_e": 0.62}]}, "search": "16 relaxations at neighbouring places, 33 NEBs and 27 saddles, after pooling with another search in this cell", "hops": [{"hop": "the proton moves to another O", "saddles_on_the_way": 3, "at_the_highest": "H turns on its O", "H_moves_Å": [3.58], "film's_change": {"furthest_move": "O by 0.84 Å", "move_over_0.5_Å": "1 O", "bonds_broken": "2 Ga–O"}, "saddle": {"its_unstable_mode_moves_most": "H", "hydrogen": [{"nearest_O_Å": 0.96, "next_O_Å": 2.5, "between_those_O_Å": 2.94, "nearest_O's_metals": "Ga at 1.86 Å (4 O), Ga at 1.92 Å (5 O)", "Bader_charge_e": 0.58}], "atoms_within_3.5_Å_of_the_moving_H_xyz": "H 0.00 0.00 0.00; O 0.78 0.26 -0.49; Ga 2.34 -0.39 0.29; O -0.67 -2.28 -0.77; Ga 0.67 1.01 -2.26; O 1.43 -1.59 1.44; Ga -0.24 -2.45 1.07; Ga -1.86 -1.09 -1.69; O -1.02 0.24 -2.59; O -1.54 -1.45 1.90; In -2.55 0.45 1.40; O -3.00 -0.42 -0.43; O -1.05 1.43 2.52; O -2.30 2.19 -0.44; O 2.42 1.61 -1.73", "imaginary_wavenumber_cm⁻¹": 296}, "end": {"hydrogen_is": "a hydroxyl", "hydrogen": [{"nearest_O_Å": 0.975, "next_O_Å": 2.44, "between_those_O_Å": 3.24, "nearest_O's_metals": "Ga at 1.90 Å (4 O), Ga at 1.98 Å (5 O)", "Bader_charge_e": 0.61}]}, "end_over_the_start_eV": {"r²SCAN": 0.43, "HSE06": 0.44, "DD-PBE0": 0.45, "HISS": 0.48, "HSE06, relaxed": 0.43}, "barrier_eV": {"r²SCAN": 0.62, "HSE06": 0.62, "DD-PBE0": 0.62, "HISS": 0.61, "HSE06, relaxed": 0.61}, "barrier's_range_across_methods": {"eV": 0.01, "percent_of_their_mean": 1}, "zero-point_change_eV": -0.03, "rates": {"100 °C": {"prefactor_THz": 37.0, "log10_of_the_rate_per_second": {"r²SCAN": 5.2, "HSE06": 5.2, "DD-PBE0": 5.2, "HISS": 5.3, "HSE06, relaxed": 5.3}, "range_in_decades": 0.1, "H's_rate_over_D's": 1.3}, "250 °C": {"prefactor_THz": 39.0, "log10_of_the_rate_per_second": {"r²SCAN": 7.7, "HSE06": 7.6, "DD-PBE0": 7.6, "HISS": 7.7, "HSE06, relaxed": 7.7}, "range_in_decades": 0.1, "H's_rate_over_D's": 1.2}, "400 °C": {"prefactor_THz": 42.0, "log10_of_the_rate_per_second": {"r²SCAN": 9.0, "HSE06": 9.0, "DD-PBE0": 9.0, "HISS": 9.1, "HSE06, relaxed": 9.0}, "range_in_decades": 0.1, "H's_rate_over_D's": 1.2}}}, {"hop": "the proton moves to another O", "saddles_on_the_way": 2, "H_moves_Å": [1.56], "film's_change": {"furthest_move": "Ga by 1.07 Å", "move_over_0.5_Å": "2 Ga and 2 O", "bonds_broken": "1 In–O and 4 Ga–O", "bonds_made": "2 Ga–O"}, "saddle": {"its_unstable_mode_moves_most": "H", "hydrogen": [{"nearest_O_Å": 1.237, "next_O_Å": 1.24, "between_those_O_Å": 2.45, "nearest_O's_metals": "Ga at 1.89 Å (4 O), Ga at 1.89 Å (4 O)", "Bader_charge_e": 0.62}], "atoms_within_3.5_Å_of_the_moving_H_xyz": "H 0.00 0.00 0.00; O -1.05 -0.01 0.65; O 0.89 -0.26 -0.83; Ga -0.19 -1.84 -1.20; O -1.28 -0.59 -2.11; Ga -2.39 1.09 -0.12; Ga -0.75 -0.10 2.52; O -0.11 2.51 1.23; In 0.20 0.70 -2.83; O 0.29 -2.97 0.17; O -1.64 2.39 -1.13; Ga 1.57 2.07 1.83; O 0.94 0.63 2.99; Ga -0.01 3.19 -0.49; O 3.01 0.85 1.23; In 2.89 -0.77 -1.62; O -2.22 -2.67 -0.43", "imaginary_wavenumber_cm⁻¹": 1054}, "end": {"hydrogen_is": "a hydroxyl", "hydrogen": [{"nearest_O_Å": 0.984, "next_O_Å": 2.03, "between_those_O_Å": 2.95, "nearest_O's_metals": "Ga at 1.93 Å (4 O), Ga at 1.94 Å (4 O)", "Bader_charge_e": 0.62}]}, "end_over_the_start_eV": {"r²SCAN": 0.62, "HSE06": 0.68, "DD-PBE0": 0.73, "HISS": 0.83}, "barrier_eV": {"r²SCAN": 0.91, "HSE06": 1.11, "DD-PBE0": 1.23, "HISS": 1.45, "HSE06, relaxed": 1.11}, "barrier's_range_across_methods": {"eV": 0.54, "percent_of_their_mean": 46}, "zero-point_change_eV": -0.24, "rates": {"100 °C": {"prefactor_THz": 110000.0, "log10_of_the_rate_per_second": {"r²SCAN": 4.7, "HSE06": 2.1, "DD-PBE0": 0.5, "HISS": -2.6, "HSE06, relaxed": 2.1}, "range_in_decades": 7.3, "H's_rate_over_D's": 3.6}, "250 °C": {"prefactor_THz": 21000.0, "log10_of_the_rate_per_second": {"r²SCAN": 7.5, "HSE06": 5.7, "DD-PBE0": 4.5, "HISS": 2.3, "HSE06, relaxed": 5.7}, "range_in_decades": 5.2, "H's_rate_over_D's": 2.6}, "400 °C": {"prefactor_THz": 9100.0, "log10_of_the_rate_per_second": {"r²SCAN": 9.1, "HSE06": 7.7, "DD-PBE0": 6.8, "HISS": 5.1, "HSE06, relaxed": 7.7}, "range_in_decades": 4.0, "H's_rate_over_D's": 2.2}}, "notes": ["At the end, relaxing in HSE06 led to another structure, with a move of 0.9 Å, so that has no value.", "Its prefactor is unusually large, as the modes are much softer at the saddle. The harmonic rate may be too high, or another of its saddles may limit it."]}, {"hop": "the proton moves to another O", "saddles_on_the_way": 2, "H_moves_Å": [3.86], "film's_change": {"furthest_move": "O by 0.60 Å", "move_over_0.5_Å": "1 O and 1 Ga", "bonds_broken": "1 Ga–O"}, "saddle": {"its_unstable_mode_moves_most": "H", "hydrogen": [{"nearest_O_Å": 0.974, "next_O_Å": 1.98, "between_those_O_Å": 2.71, "nearest_O's_metals": "Ga at 2.03 Å (5 O), In at 2.30 Å (5 O), In at 2.35 Å (5 O)", "Bader_charge_e": 0.57}], "atoms_within_3.5_Å_of_the_moving_H_xyz": "H 0.00 0.00 0.00; O -0.27 0.93 -0.04; O 1.73 -0.79 0.56; Ga -2.07 0.06 0.34; O -1.16 -1.43 1.04; In 1.79 0.49 -1.08; O -0.21 -1.17 -1.97; Ga 0.52 -1.68 1.74; In -0.97 1.87 -2.02; O -2.62 0.96 -1.18; O 0.95 1.64 -2.60; O 1.65 2.16 2.02; O -2.81 1.23 1.61; O 0.57 -0.75 3.36", "imaginary_wavenumber_cm⁻¹": 356}, "end": {"hydrogen_is": "a hydroxyl", "hydrogen": [{"nearest_O_Å": 0.974, "next_O_Å": 2.12, "between_those_O_Å": 2.95, "nearest_O's_metals": "Ga at 1.90 Å (5 O), Ga at 2.19 Å (5 O)", "Bader_charge_e": 0.59}]}, "end_over_the_start_eV": {"r²SCAN": 0.13, "HSE06": 0.18, "DD-PBE0": 0.22, "HISS": 0.31, "HSE06, relaxed": 0.17}, "barrier_eV": {"r²SCAN": 1.04, "HSE06": 1.04, "DD-PBE0": 1.05, "HISS": 1.09, "HSE06, relaxed": 1.04}, "barrier's_range_across_methods": {"eV": 0.05, "percent_of_their_mean": 5}, "zero-point_change_eV": -0.03, "rates": {"100 °C": {"prefactor_THz": 41.0, "log10_of_the_rate_per_second": {"r²SCAN": -0.4, "HSE06": -0.4, "DD-PBE0": -0.6, "HISS": -1.1, "HSE06, relaxed": -0.4}, "range_in_decades": 0.7, "H's_rate_over_D's": 1.2}, "250 °C": {"prefactor_THz": 42.0, "log10_of_the_rate_per_second": {"r²SCAN": 3.6, "HSE06": 3.6, "DD-PBE0": 3.5, "HISS": 3.1, "HSE06, relaxed": 3.6}, "range_in_decades": 0.5, "H's_rate_over_D's": 1.2}, "400 °C": {"prefactor_THz": 44.0, "log10_of_the_rate_per_second": {"r²SCAN": 5.9, "HSE06": 5.9, "DD-PBE0": 5.8, "HISS": 5.5, "HSE06, relaxed": 5.9}, "range_in_decades": 0.4, "H's_rate_over_D's": 1.2}}}, {"hop": "the proton moves to another O", "saddles_on_the_way": 2, "H_moves_Å": [3.64], "film's_change": {"furthest_move": "Ga by 0.75 Å", "move_over_0.5_Å": "1 Ga and 1 O", "bonds_broken": "2 Ga–O", "bonds_made": "1 Ga–O"}, "saddle": {"its_unstable_mode_moves_most": "H", "hydrogen": [{"nearest_O_Å": 1.157, "next_O_Å": 1.34, "between_those_O_Å": 2.44, "nearest_O's_metals": "Ga at 1.94 Å (4 O), In at 2.21 Å (6 O), Ga at 2.22 Å (5 O)", "Bader_charge_e": 0.59}], "atoms_within_3.5_Å_of_the_moving_H_xyz": "H 0.00 0.00 0.00; O 0.82 -0.81 0.10; O -0.86 0.81 -0.63; In 0.81 0.17 -1.88; Ga -0.26 -1.96 1.23; Ga -2.49 -0.09 -0.28; O -1.88 -1.68 0.44; O 0.94 1.94 1.44; Ga 1.02 0.48 2.64; O -0.17 -0.96 2.80; O -0.80 -1.41 -2.62; O 2.23 1.74 -1.32; Ga 2.28 -2.48 0.02; Ga 2.47 2.36 0.42; O 2.54 -0.49 2.34", "imaginary_wavenumber_cm⁻¹": 859}, "end": {"hydrogen_is": "a hydroxyl", "hydrogen": [{"nearest_O_Å": 0.984, "next_O_Å": 1.76, "between_those_O_Å": 2.67, "nearest_O's_metals": "Ga at 2.03 Å (5 O), Ga at 2.07 Å (4 O), In at 2.24 Å (6 O)", "Bader_charge_e": 0.6}]}, "end_over_the_start_eV": {"r²SCAN": 0.67, "HSE06": 0.76, "DD-PBE0": 0.83, "HISS": 0.97, "HSE06, relaxed": 0.75}, "barrier_eV": {"r²SCAN": 1.43, "HSE06": 1.49, "DD-PBE0": 1.54, "HISS": 1.66, "HSE06, relaxed": 1.49}, "barrier's_range_across_methods": {"eV": 0.23, "percent_of_their_mean": 15}, "zero-point_change_eV": -0.17, "rates": {"100 °C": {"prefactor_THz": 15000.0, "log10_of_the_rate_per_second": {"r²SCAN": -3.1, "HSE06": -4.0, "DD-PBE0": -4.7, "HISS": -6.2, "HSE06, relaxed": -3.9}, "range_in_decades": 3.1, "H's_rate_over_D's": 4.0}, "250 °C": {"prefactor_THz": 4000.0, "log10_of_the_rate_per_second": {"r²SCAN": 1.8, "HSE06": 1.2, "DD-PBE0": 0.7, "HISS": -0.4, "HSE06, relaxed": 1.3}, "range_in_decades": 2.2, "H's_rate_over_D's": 2.6}, "400 °C": {"prefactor_THz": 2100.0, "log10_of_the_rate_per_second": {"r²SCAN": 4.6, "HSE06": 4.2, "DD-PBE0": 3.8, "HISS": 2.9, "HSE06, relaxed": 4.2}, "range_in_decades": 1.7, "H's_rate_over_D's": 2.1}}, "notes": ["Its prefactor is unusually large, as the modes are much softer at the saddle. The harmonic rate may be too high, or another of its saddles may limit it."]}]}, {"charge": "−1", "start": {"hydrogen_is": "H on metal", "hydrogen": [{"nearest_O_Å": 2.158, "its_metals": "Ga at 1.52 Å (3 O)", "Bader_charge_e": -0.39}]}, "search": "22 relaxations at neighbouring places, 14 NEBs and 20 saddles", "ionising": "It can give electrons to the conduction band, as it becomes a hydroxyl. In r²SCAN the lowest such way found has its top 0.92 eV over the start. That is only an upper bound, and has no rate, since the band lies well over its true edge at this k-point. That way is lower than any hop that was found at this charge, so in r²SCAN it would probably ionise first.", "hops": [{"hop": "H moves among the metals", "saddles_on_the_way": 1, "H_moves_Å": [2.1], "film's_change": {"furthest_move": "Ga by 1.43 Å", "move_over_0.5_Å": "2 Ga", "bonds_broken": "2 Ga–O", "bonds_made": "3 Ga–O"}, "saddle": {"its_unstable_mode_moves_most": "H", "hydrogen": [{"nearest_O_Å": 2.374, "its_metals": "Ga at 1.70 Å (4 O), Ga at 2.00 Å (4 O)", "Bader_charge_e": -0.47}], "atoms_within_3.5_Å_of_the_moving_H_xyz": "H 0.00 0.00 0.00; Ga 0.25 -1.54 0.68; Ga 1.61 0.03 -1.19; O 2.13 0.76 0.73; O 1.33 -1.75 -0.91; O -1.63 0.20 -2.04; O -1.15 -2.45 -0.39; O -0.51 2.65 0.49; Ga -1.12 -1.60 -2.10; Ga 1.17 2.35 1.16; O -2.84 0.06 0.66; O -0.92 -1.73 2.16; O 1.79 -1.79 1.83; O -0.58 1.01 2.92; O 1.07 0.38 -3.07; In -2.10 1.89 1.68; Ga -2.65 -1.58 1.46", "imaginary_wavenumber_cm⁻¹": 116}, "end": {"hydrogen_is": "H on metal", "hydrogen": [{"nearest_O_Å": 2.542, "its_metals": "Ga at 1.55 Å (4 O)", "Bader_charge_e": -0.4}]}, "end_over_the_start_eV": {"r²SCAN": 0.54, "HSE06": 0.63, "DD-PBE0": 0.68, "HISS": 0.81, "HSE06, relaxed": 0.62}, "barrier_eV": {"r²SCAN": 1.15, "HSE06": 1.28, "DD-PBE0": 1.35, "HISS": 1.57, "HSE06, relaxed": 1.28}, "barrier's_range_across_methods": {"eV": 0.42, "percent_of_their_mean": 32}, "zero-point_change_eV": -0.1, "rates": {"100 °C": {"prefactor_THz": 170.0, "log10_of_the_rate_per_second": {"r²SCAN": -1.3, "HSE06": -3.0, "DD-PBE0": -4.0, "HISS": -7.0, "HSE06, relaxed": -3.1}, "range_in_decades": 5.7, "H's_rate_over_D's": 1.4}, "250 °C": {"prefactor_THz": 91.0, "log10_of_the_rate_per_second": {"r²SCAN": 2.9, "HSE06": 1.7, "DD-PBE0": 1.0, "HISS": -1.2, "HSE06, relaxed": 1.6}, "range_in_decades": 4.1, "H's_rate_over_D's": 1.3}, "400 °C": {"prefactor_THz": 68.0, "log10_of_the_rate_per_second": {"r²SCAN": 5.2, "HSE06": 4.3, "DD-PBE0": 3.7, "HISS": 2.1, "HSE06, relaxed": 4.2}, "range_in_decades": 3.2, "H's_rate_over_D's": 1.2}}}, {"hop": "H moves among the metals", "saddles_on_the_way": 1, "H_moves_Å": [2.62], "film's_change": {"furthest_move": "O by 1.04 Å", "move_over_0.5_Å": "1 O", "bonds_made": "1 Ga–O"}, "saddle": {"its_unstable_mode_moves_most": "H", "hydrogen": [{"nearest_O_Å": 2.172, "its_metals": "Ga at 1.58 Å (4 O)", "Bader_charge_e": -0.42}], "atoms_within_3.5_Å_of_the_moving_H_xyz": "H 0.00 0.00 0.00; Ga -0.01 -0.03 -1.58; O 0.44 1.00 1.88; O -0.99 -1.78 -1.22; O 1.51 1.19 -1.51; O -2.16 0.93 1.15; Ga -0.17 2.45 0.92; In -2.52 -0.88 -0.02; O -1.96 0.81 -1.74; Ga 2.56 -1.56 -0.13; In -1.17 -0.01 2.80; O 1.35 -2.74 0.40; O -1.80 -1.83 1.74; O 2.06 -1.33 -1.99; Ga 2.14 0.60 2.31; O -1.10 3.15 -0.55; Ga -0.16 -3.36 -0.79; O -0.56 -0.22 -3.42", "imaginary_wavenumber_cm⁻¹": 143}, "end": {"hydrogen_is": "H on metal", "hydrogen": [{"nearest_O_Å": 2.285, "its_metals": "Ga at 1.59 Å (4 O), Ga at 1.77 Å (5 O)", "Bader_charge_e": -0.46}]}, "end_over_the_start_eV": {"r²SCAN": 0.5, "HSE06": 0.52, "DD-PBE0": 0.53, "HISS": 0.57, "HSE06, relaxed": 0.53}, "barrier_eV": {"r²SCAN": 1.51, "HSE06": 1.56, "DD-PBE0": 1.58, "HISS": 1.64, "HSE06, relaxed": 1.57}, "barrier's_range_across_methods": {"eV": 0.13, "percent_of_their_mean": 8}, "zero-point_change_eV": -0.04, "rates": {"100 °C": {"prefactor_THz": 86.0, "log10_of_the_rate_per_second": {"r²SCAN": -6.4, "HSE06": -7.2, "DD-PBE0": -7.3, "HISS": -8.2, "HSE06, relaxed": -7.2}, "range_in_decades": 1.7, "H's_rate_over_D's": 1.3}, "250 °C": {"prefactor_THz": 74.0, "log10_of_the_rate_per_second": {"r²SCAN": -0.7, "HSE06": -1.2, "DD-PBE0": -1.3, "HISS": -1.9, "HSE06, relaxed": -1.2}, "range_in_decades": 1.2, "H's_rate_over_D's": 1.2}, "400 °C": {"prefactor_THz": 69.0, "log10_of_the_rate_per_second": {"r²SCAN": 2.5, "HSE06": 2.1, "DD-PBE0": 2.0, "HISS": 1.6, "HSE06, relaxed": 2.1}, "range_in_decades": 1.0, "H's_rate_over_D's": 1.2}}}]}], "note_on_the_runs": "A run of rough relaxations has up to four, with the time of all and the steps of the longest.", "run_times": ["rough r²SCAN relaxations of a search, in our DFT code, 10 runs (181 atoms): 441 to 2,156 s each on 4 vCPUs (AMD EPYC, Intel Xeon).", "rough r²SCAN bands, with their saddles and descents, in our DFT code, 33 runs (181 atoms): 241 to 6,415 s each on 8 vCPUs (AMD EPYC, Intel Xeon).", "rough r²SCAN bands, with their saddles and descents, in our DFT code, 14 runs (181 atoms): 286 to 5,221 s each on 4 vCPUs (AMD EPYC, Intel Xeon).", "a rough r²SCAN saddle and its descents, in our DFT code (181 atoms): 451 s on 4 vCPUs (Intel Xeon).", "r²SCAN saddle search and single point, in our DFT code, 7 runs (181 atoms): 251 to 642 s each on 8 vCPUs (AMD EPYC, AMD EPYC 9755, Intel Xeon).", "single points in HSE06, DD-PBE0, HISS, with the search for lower states, in our DFT code, 12 runs (181 atoms): 39 to 91 s each on one H100.", "HSE06 saddle search and single point, in our DFT code, 6 runs (181 atoms): 30 to 58 s each on one H100.", "r²SCAN relaxation and single point, in our DFT code, 6 runs (181 atoms): 218 to 489 s each on 8 vCPUs (AMD EPYC, AMD EPYC 9755, Intel Xeon).", "HSE06 relaxation and single point, in our DFT code, 6 runs (181 atoms): 22 to 33 s each on one H100.", "the whole cell's rough r²SCAN force constants, by finite differences, in our DFT code, 8 runs (181 atoms): 195 to 290 s each on one H100."]}